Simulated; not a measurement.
{"formula": "Cu2CdGeTeSe3", "space_group": "Cm", "property": "orbital make-up of the electronic states", "method": {"name": "r²SCAN+rVV10, with Löwdin's projections of the states", "program": "our DFT code", "known_error": "In our tests on 61 crystals, our DFT code and VASP agreed within 0.05 eV on a centre and 1 point on a share nine times in ten, but another choice of orbitals often changes a share by 10 to 60% of itself, and typically moves a centre by 0.1 eV, or by 0.3 for an early metal's d and 0.7 for a metal's p."}, "notes": ["Our DFT code projects the states on free atoms' orbitals, made orthogonal by Löwdin's method, and our own script averages over energy, so counts and shares are approximate.", "A shell's centre is the mean energy of the middle 80% of its filled states, over all its element's atoms, and its marks are the means around their 10% and 90% points. Its count includes its share of the bonds, so a formally empty shell has one too.", "In our tests against measurement (in arXiv:1505.05245 and arXiv:2007.11150), r²SCAN put the d states of Zn and Cd 1.6 to 3.2 eV too high.", "Energies are from the valence-band top, and states are counted down to −12 eV, or −17 for Cd 4d, Ge 4s, Ge 4p, Te 5s, Te 5p and Se 4p. A shell may have gaps between its marks, so its centre is a mean and needn't be a level. Weight in a distant band can pull a mark far out, and the centre too.", "The shares of the highest filled and the lowest empty state are means over any states that are degenerate with them. Those within 0.3 eV can differ, since a flatter band nearby can outweigh that state.", "The rest of the states lies in shells that aren't named, such as most elements' outer s, or in no orbital, as between the atoms. At the lowest empty state it is so large that the named shells are a poor description. Most metals' empty p shells aren't projected on, so their neighbours' counts and shares take in part of that weight.", "These states are calculated without spin–orbit coupling, which would split Se 4p and Te 5p, and could mix or swap the make-up of the band edges.", "The remaining notes are on the crystal's structure and ground state.", "The ground state's two gaps alone don't show whether spin–orbit coupling has inverted the bands.", "r²SCAN+rVV10 puts Cu's and Ag's filled d levels too high, so such a compound's gap is typically 0.6 to 1.1 eV too narrow, and can close."], "caution": "Some of these results are doubtful; see the notes after them.", "values": {"filled_shells": {"Cu 3d": {"electrons_per_atom": 9.8, "centre_eV": -2.13, "lower_mark_eV": -3.7, "upper_mark_eV": -1.0}, "Cd 4d": {"electrons_per_atom": 10.0, "centre_eV": -9.08, "lower_mark_eV": -9.3, "upper_mark_eV": -8.8}, "Ge 4s": {"electrons_per_atom": 1.4, "centre_eV": -10.02, "lower_mark_eV": -14.7, "upper_mark_eV": -5.5}, "Ge 4p": {"electrons_per_atom": 2.3, "centre_eV": null, "lower_mark_eV": null, "upper_mark_eV": -2.0}, "Te 5s": {"electrons_per_atom": 1.8, "centre_eV": -11.75, "lower_mark_eV": -12.2, "upper_mark_eV": -6.6}, "Te 5p": {"electrons_per_atom": 4.6, "centre_eV": -3.21, "lower_mark_eV": -5.9, "upper_mark_eV": -0.7}, "Se 4p": {"electrons_per_atom": 4.7, "centre_eV": -3.78, "lower_mark_eV": -6.2, "upper_mark_eV": -1.1}}, "shares_within_0.3_eV_of_the_valence_band_top_percent": {"Cu 3d": 39, "Se 4p": 36, "Te 5p": 20, "Ge 4p": 1, "the rest": 3}, "shares_within_0.3_eV_of_the_conduction_band_bottom_percent": {"Se 4p": 25, "Ge 4s": 16, "Te 5p": 11, "Cu 3d": 8, "Te 5s": 3, "Ge 4p": 1, "the rest": 37}, "shares_of_the_highest_filled_state_percent": {"Cu 3d": 37, "Se 4p": 35, "Te 5p": 26, "the rest": 2}, "shares_of_the_lowest_empty_state_percent": {"Se 4p": 17, "Ge 4s": 16, "Te 5p": 8, "Cu 3d": 5, "Te 5s": 5, "Ge 4p": 1, "the rest": 48}}, "structure": {"cell": {"a": 8.291, "b": 8.261, "c": 6.935, "beta": 125.91}, "sites": [["Cu", "4b", 0, 0.2365, 0], ["Cd", "2a", 0.4922, 0, 0.4748], ["Ge", "2a", 0.9781, 0, 0.4823], ["Te", "2a", 0.3634, 0, 0.7678], ["Se", "2a", 0.8869, 0, 0.7536], ["Se", "4b", 0.3545, 0.2704, 0.2156]], "relaxed_in": "r²SCAN+rVV10", "starting_structure": "a calculated one from the Open Quantum Materials Database"}, "ground_state": {"method": "r²SCAN+rVV10", "program": "our DFT code", "energy_above_hull_meV_per_atom": 17, "magnetic_order": "none"}, "notes_on_the_results": {"notes": ["Part of Ge 4p lies far down, among the s bands, which pull its lower mark down to −13.7 eV, and can pull its centre too, which comes out at −5.89 eV, so neither is given as a value.", "At the conduction-band bottom the band is so light that few k-points lie near it, so the shares within 0.3 eV of it may be off by 10 points."]}, "run_times": {"this_property": ["Our DFT code, r²SCAN+rVV10 single point with density of states (8 atoms, 180 k-points, 1,210-point k-mesh for the density of states): 32 s on 16 vCPUs (AMD EPYC)."]}}